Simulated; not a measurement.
{"formula": "SrO", "space_group": "Fm-3m", "property": "the optical frequencies, with the atoms that move in each", "method": {"name": "lattice dynamics at Γ, starting from the crystal as relaxed in LAK", "program": "VASP 6.6.1", "run_in": "LAK", "as_run": ["VASP calculated the vibrations at Γ from displacements in LAK, for the relaxed crystal."], "in_general": "The harmonic frequencies at the zone centre of the primitive cell are calculated in the ground state's own method and magnetic order, for a metal or an insulator. They leave out the longitudinal shift, anharmonicity and the rest of the zone, so they can't show that a crystal is stable. Against 15 or more crystals' measurements, r²SCAN's and HSE06's highest frequency was typically 2 or 3% off, more if soft. Our DFT code gives the force constants, or VASP the forces on displaced atoms, from which our own scripts take them. The scripts impose the crystal's symmetry and the acoustic sum rule, and find the modes."}, "notes": ["VASP calculated the vibrations at Γ from displacements in LAK, for the relaxed crystal."], "structure": {"cell": {"a": 5.209}, "sites": [["Sr", "4a", 0, 0, 0], ["O", "4b", 0.5, 0.5, 0.5]], "relaxed_in": "LAK", "starting_structure": "a measured one from the Crystallography Open Database"}, "values": {"lowest_optical_vibration_at_Γ_in_cm⁻¹": 228, "highest_vibration_at_Γ_without_the_longitudinal_shift_in_cm⁻¹": 228}, "notes_on_the_results": {"notes": ["Optical vibrations at Γ in cm⁻¹: 228 (×3). Its kinetic energy is 85% O and 15% Sr. In a polar crystal these are the transverse frequencies.", "Each element's frequency in cm⁻¹, if one of its atoms moved in every primitive cell, all in step, with the other atoms held, as a root mean square over sites and directions: Sr 90 and O 210. That leaves out the forces between an atom and its own copies, the nearest 3.7 Å away, so an atom that moved alone could be far faster. The root mean square of all the frequencies at Γ, with the three acoustic ones as zero, is 161 cm⁻¹."]}, "run_times": {"this_calculation": ["VASP, LAK forces in one displaced cell for Γ phonons, 2 runs (2 atoms, 6×6×6 k-mesh): 25 to 32 s each on 16 vCPUs (AMD EPYC)."]}}